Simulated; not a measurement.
{"formula": "BaSm2NiO5", "space_group": "Immm", "property": "magnetic ordering temperature, exchange couplings and magnons", "method": {"name": "r²SCAN linear response, with a classical Monte Carlo", "program": "Our DFT code and UppASD 6.0.2", "known_error": "On insulators it came within a fifth of the measured ordering temperature for 10 of 16 in our first test, but within a quarter for only 3 of 11 in a second, where it gave 0.5 to 5 times the measured one."}, "notes": ["The spins are turned slightly, with all the electrons free to relax, and the energy is mapped on E = −Σ J e·e over pairs of unit vectors, so a positive J favours parallel spins.", "The response is on a k-mesh of 84 points, with 192 empty bands and a smearing of 0.05 eV.", "The response leaves out the U with which the crystal was relaxed.", "The Curie–Weiss temperature is much rougher than an ordering temperature, and can have the wrong sign where couplings compete.", "A coupling's neighbours are the number of such pairs that an atom of its first site has, on average.", "With the same couplings, quantum spins S would have mean-field and Curie–Weiss temperatures (S + 1)/S times as large as these classical ones.", "For Cr, Mn, Fe and Ni, r²SCAN's couplings are about 1.1 to 1.7 times too strong (judging by Alaei et al., arXiv:2504.15764). Classical spins order too low, which partly hides that in the temperature.", "The remaining notes are on the crystal's structure and ground state.", "Sm is calculated as trivalent, with its 4f electrons held in the core, so their moment and levels are left out. Its PAW file is pslibrary's, regenerated with an added f projector that was set by agreement with VASP.", "In our tests on oxides of divalent Mn or Ni, the gap in r²SCAN with a U was mostly too narrow, by up to 1.8 eV.", "r²SCAN+U can choose the wrong magnetic order, or give one to a crystal that really has none."], "caution": "Some of these results are doubtful; see the notes after them.", "structure": {"cell": {"a": 3.809, "b": 5.869, "c": 11.584}, "sites": [["Ba", "2a", 0, 0, 0], ["Sm", "4j", 0.5, 0, 0.2974], ["Ni", "2c", 0.5, 0.5, 0], ["O", "2d", 0.5, 0, 0.5], ["O", "8l", 0, 0.2409, 0.3538]], "relaxed_in": "r²SCAN+U (U = 2.4 eV on Ni)", "starting_structure": "a measured one from the Crystallography Open Database"}, "values": {"neel_temperature_without_4f_moments_K": null, "mean_field_temperature_without_4f_moments_K": 260, "curie_weiss_temperature_without_4f_moments_K": -245, "model_keeps_the_order": true, "magnon_bandwidth_meV": 73, "fastest_magnon_speed_km_per_s": 42, "mean_spins_with_what_they_induce_μB": {"Ni": 1.91}, "chief_couplings": [{"pair": "Ni–Ni", "distance_Å": 3.81, "neighbours": 2, "spins": "opposed", "J_meV": -32.3}, {"pair": "Ni–Ni", "distance_Å": 6.77, "neighbours": 8, "spins": "half opposed", "J_meV": -0.11}, {"pair": "Ni–Ni", "distance_Å": 7.62, "neighbours": 2, "spins": "parallel", "J_meV": 1.2}]}, "ground_state": {"method": "r²SCAN+U", "program": "our DFT code", "energy_above_hull_meV_per_atom": 0, "magnetic_order_without_4f_moments": "antiferromagnetic"}, "notes_on_the_results": {"notes": ["In this calculation it is an insulator. The 4f spins of Sm are left out, since those electrons are held in the core. So these results are for the other spins alone. In the real crystal the 4f spins couple to those, which can change the order, its temperature and its magnons, most where the other spins' own couplings are weak.", "All of one atom's couplings add up to: Ni +67.2 meV. In such a sum each counts as positive where it favours this order. The model fades them out between 7 and 14 Å, and each sum is of the faded ones, though the chief couplings are given whole. In the model, parallel spins lie 65 meV per spin above this order, with the structure held.", "This order isn't quite stable in the model, but cooling it in UppASD finds nothing that is lower by a thousandth of its energy.", "In a classical Monte Carlo (UppASD) it orders at 16 K, against 260 K in mean field. Its couplings of over a twentieth of the strongest join the spins only into chains. The Monte Carlo's figure then rests on what little holds the order together, and on the shape of the sample that was simulated, so it isn't given as a value. Whether and where the real crystal orders would also depend on quantum fluctuations and on the anisotropy, which is left out.", "The magnons are from linear spin-wave theory without anisotropy. The long waves' speed in the slowest direction couldn't be settled."]}, "run_times": {"this_property": ["Our DFT code, r²SCAN single point (18 atoms, 63 k-points, spin-polarised, light settings): 10 s on 16 vCPUs (AMD EPYC).", "Our DFT code, r²SCAN single point with exchange couplings (18 atoms, 84 k-points, spin-polarised): 2.7 min on 16 vCPUs (AMD EPYC).", "UppASD, classical Heisenberg Monte Carlo temperature scan with the model's ground state and spin waves (2 spins and 92 couplings per cell, supercells of some thousands of spins): 27 s on 16 vCPUs (AMD EPYC).", "Together these used 53 vCPU-minutes."]}}